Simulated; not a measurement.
{"material": "amorphous SiO₂/largely crystalline HfO₂ with an oxide layer of 75% Rb and 25% U", "family": "dipole layers between amorphous silica and largely crystalline hafnia", "design": {"dopant": "Rb", "codopant": "U", "share": 25}, "added_cations_1e14_per_cm2": {"Rb": 5.44, "U": 1.81}, "method": "Learned potentials made this structure. NEP89 quenched the two films, and PET-MAD relaxed them, and then, with every mass set to 25 u, melted the middle of the stack at 5000 K, held it at 3200 K for 4.5 ps, cooled it to 1400 K in 9 ps and then to 100 K, and relaxed it. r²SCAN at 500 eV (PAW, Γ point, dipole correction) then relaxed it for up to 12 steps, towards 0.12 eV/Å. Atoms tagged 0 stayed where the potentials put them, and those tagged 2 moved as one body. The undoped stacks' and crystalline oxides' values were calculated beforehand in the DFT code, with the same PAW files. A threshold shift is the vacuum step of a blank, which is the same stack with a layer of HfO₂, less this stack's.", "check_against_measurements": "This method missed its check: for six elements, differences between mean shifts were 0.32 V off, where 0.25 was allowed and predicting no change gives 0.44. That supports a large change's direction, and not its size. The other quantities are unchecked. No measured shift was compared for Rb. No measured shift was compared for U.", "limits": "There is no silicon channel, gate metal or fixed charge, and the layer was put at the interface by hand. The potentials have no explicit long-range electrostatics. PET-MAD's energies favour large dipoles more than r²SCAN's do, so it probably exaggerates differences between layers. The slab's free faces can set its gap. The melt's height is fixed by an assumed volume for each oxide, which the added thickness mostly repeats.", "note": "This is one small glass. Its step scatters from glass to glass by 0.6 to 1.2 V, depending on the layer, so only the mean of many is a prediction. A state's shares are as the DFT code divides it among the atoms, and another division would give other shares.", "zero_of_the_shifts": "The blank only adds HfO₂ to HfO₂, which should shift nothing, yet its vacuum step lies 0.26 ± 0.05 V from that of the stack with no layer, for an unknown cause. So the zero of these shifts is unsure by about that much, and those from the blank were mostly more negative than the measured ones.", "threshold_shift_of_all_cells_V": {"mean": -1.321, "standard_error": 0.109, "cells": 113, "mean_from_the_stack_with_no_layer": -1.048}, "r2SCAN": {"vacuum_step_hafnia_less_silica_eV": -0.652, "slab_gap_eV": 1.568, "highest_filled_state_shares": {"O": 0.9, "Si": 0.0, "Hf": 0.07, "Rb": 0.03, "U": 0.01}, "lowest_empty_state_shares": {"O": 0.08, "Si": 0.0, "Hf": 0.0, "Rb": 0.0, "U": 0.92}, "threshold_shift_V": -1.037, "largest_force_left_eV_per_angstrom": 0.427, "dopants": {"Rb": {"effective_coordination_number": 4.49, "oxygen_bond_angstrom": 2.865, "share_of_its_oxygens_on_Si": 0.29, "share_of_its_oxygens_on_Hf": 0.62}, "U": {"effective_coordination_number": 4.07, "oxygen_bond_angstrom": 1.974, "share_of_its_oxygens_on_Si": 0.4, "share_of_its_oxygens_on_Hf": 0.3}}, "Si_O_Si_bridges": 45, "oxygens_on_one_Si": 6, "O_O_bonds": 0}, "structure_from_the_learned_potentials": {"cell_angstrom": [10.5, 10.5, 30.0], "elements": "O O O O O O O O O Si O O Si Si O Si Si Si O O O O O O O Si O O O O O Si O O O O O O O O O O Si Si Si O Si O O O Si O O O Si Si O O Si Si Si O Si O Si Si O O Si O Si Si O Hf O O O O O O O Hf Hf O O O Hf Hf O Hf O O O Hf Hf O Hf O O O Hf O O O O O O Hf O O O O Hf O O Hf O Hf Hf O O O O Hf O Hf O O O O O Hf O Hf Hf O Hf Hf O Hf O Hf O O Rb O Rb Rb O Rb O O O O O O O Rb U Rb U", "tags": "10010001001010111010110111011000110111100011001000000010111011111011000022212112122111212112221111111212121121222111112212211211122222122122212211111111111111111", "positions_angstrom": [[2.422, 2.494, 10.477], [7.977, 2.748, 7.078], [0.426, 9.484, 7.66], [3.0, 9.256, 13.126], [2.584, 2.646, 5.951], [4.185, 0.449, 6.412], [9.515, 9.741, 5.474], [1.503, 5.749, 10.013], [2.039, 4.202, 7.977], [7.746, 1.691, 8.274], [1.804, 7.106, 12.186], [6.371, 1.012, 7.817], [2.585, 1.1, 9.674], [0.568, 9.525, 6.034], [4.267, 5.608, 13.728], [5.285, 5.043, 9.946], [1.334, 5.683, 11.61], [9.56, 9.828, 8.448], [6.795, 10.376, 10.355], [1.297, 8.131, 5.537], [8.555, 6.069, 10.361], [4.14, 0.653, 9.85], [8.597, 4.931, 5.837], [8.047, 6.717, 12.853], [7.673, 2.203, 9.805], [3.282, 3.329, 11.568], [0.085, 3.268, 6.449], [7.829, 4.27, 12.227], [5.669, 6.102, 11.125], [8.351, 9.051, 7.693], [9.152, 0.88, 8.278], [5.559, 10.349, 7.07], [5.482, 9.692, 17.075], [10.322, 5.361, 12.132], [2.138, 6.81, 7.712], [1.463, 0.148, 10.381], [9.81, 9.186, 9.909], [7.366, 1.607, 12.334], [2.289, 4.486, 12.118], [9.245, 4.48, 8.421], [2.243, 1.184, 8.103], [7.773, 6.522, 7.788], [8.735, 5.614, 11.897], [4.593, 9.341, 12.709], [9.147, 3.828, 6.912], [1.614, 5.299, 5.654], [4.84, 1.862, 13.737], [8.038, 7.598, 5.451], [1.598, 0.23, 5.701], [6.657, 4.666, 9.048], [1.607, 3.85, 6.459], [4.051, 5.562, 8.97], [10.165, 6.702, 6.817], [6.602, 9.758, 5.93], [7.812, 1.039, 10.93], [1.216, 6.734, 6.377], [3.551, 2.443, 12.911], [6.674, 6.039, 15.05], [5.254, 9.949, 9.86], [2.69, 1.112, 6.534], [7.541, 2.964, 13.213], [5.491, 8.289, 13.511], [0.072, 10.103, 11.001], [4.733, 9.036, 11.096], [1.598, 8.423, 13.088], [8.066, 5.465, 8.968], [4.652, 3.78, 10.811], [9.402, 0.713, 11.26], [8.619, 6.443, 6.415], [5.19, 9.317, 8.302], [2.451, 5.576, 8.725], [8.099, 9.102, 6.081], [5.614, 4.045, 22.732], [4.145, 7.546, 24.119], [2.849, 2.299, 24.494], [4.192, 9.561, 20.391], [5.291, 9.296, 24.544], [7.319, 5.802, 20.835], [1.878, 7.766, 18.717], [8.144, 4.047, 22.542], [7.09, 3.494, 18.651], [6.731, 5.796, 23.022], [1.48, 2.299, 23.019], [1.659, 2.264, 20.871], [9.511, 0.443, 18.763], [4.633, 1.656, 15.32], [1.482, 9.298, 23.017], [0.769, 5.764, 18.949], [0.042, 2.296, 24.546], [2.934, 0.621, 20.365], [9.632, 4.681, 19.175], [2.85, 9.3, 24.492], [2.848, 5.802, 24.493], [4.144, 0.546, 24.122], [8.142, 3.969, 20.282], [4.199, 2.183, 20.848], [2.98, 3.844, 20.408], [0.972, 5.943, 16.96], [10.434, 2.559, 17.065], [4.412, 4.012, 19.076], [5.806, 9.119, 19.144], [2.894, 7.548, 22.534], [1.682, 9.323, 20.869], [5.289, 5.795, 24.544], [8.57, 2.844, 14.374], [8.099, 5.799, 24.498], [6.891, 2.317, 20.947], [5.556, 2.331, 19.343], [0.364, 4.048, 22.732], [6.886, 9.215, 20.907], [0.365, 7.548, 22.731], [0.043, 9.298, 24.544], [9.395, 7.547, 24.124], [10.409, 8.859, 17.21], [9.388, 2.329, 20.399], [1.369, 7.83, 16.493], [10.041, 7.256, 19.612], [0.248, 9.314, 19.184], [4.143, 4.045, 24.122], [8.145, 0.547, 22.54], [7.359, 7.959, 18.654], [8.101, 2.299, 24.499], [8.146, 7.546, 22.54], [0.3, 2.17, 18.854], [2.088, 5.822, 20.682], [6.732, 2.298, 23.024], [6.698, 0.552, 19.054], [1.025, 8.042, 14.531], [4.092, 1.111, 18.473], [2.894, 0.548, 22.536], [5.616, 0.548, 22.732], [9.397, 0.546, 24.123], [0.366, 0.547, 22.728], [1.48, 5.799, 23.018], [3.079, 7.768, 20.356], [5.291, 2.296, 24.549], [6.732, 9.297, 23.022], [8.264, 0.586, 20.379], [5.618, 7.546, 22.731], [9.394, 4.047, 24.126], [8.1, 9.3, 24.497], [8.247, 7.61, 20.409], [2.892, 4.048, 22.538], [0.042, 5.798, 24.547], [2.701, 3.742, 16.26], [9.378, 9.384, 20.697], [0.442, 1.598, 14.046], [9.023, 4.719, 16.259], [1.56, 0.464, 18.856], [7.956, 8.46, 15.667], [5.077, 0.368, 13.097], [1.669, 3.878, 18.882], [3.191, 8.582, 16.406], [4.692, 7.389, 19.345], [5.949, 3.085, 13.644], [0.444, 9.386, 12.394], [2.208, 0.696, 16.004], [5.807, 5.757, 17.639], [3.804, 0.019, 16.567], [7.937, 1.406, 16.63], [5.979, 6.134, 13.274]]}, "structure_after_r2SCAN": {"cell_angstrom": [10.5, 10.5, 30.0], "elements": "O O O O O O O O O Si O O Si Si O Si Si Si O O O O O O O Si O O O O O Si O O O O O O O O O O Si Si Si O Si O O O Si O O O Si Si O O Si Si Si O Si O Si Si O O Si O Si Si O Hf O O O O O O O Hf Hf O O O Hf Hf O Hf O O O Hf Hf O Hf O O O Hf O O O O O O Hf O O O O Hf O O Hf O Hf Hf O O O O Hf O Hf O O O O O Hf O Hf Hf O Hf Hf O Hf O Hf O O Rb O Rb Rb O Rb O O O O O O O Rb U Rb U", "tags": "10010001001010111010110111011000110111100011001000000010111011111011000022212112122111212112221111111212121121222111112212211211122222122122212211111111111111111", "positions_angstrom": [[2.399, 2.495, 10.444], [7.977, 2.748, 7.078], [0.426, 9.484, 7.66], [2.985, 9.264, 12.998], [2.584, 2.646, 5.951], [4.185, 0.449, 6.412], [9.515, 9.741, 5.474], [1.536, 5.801, 10.031], [2.039, 4.202, 7.977], [7.746, 1.691, 8.274], [1.718, 7.081, 12.318], [6.371, 1.012, 7.817], [2.596, 1.088, 9.669], [0.568, 9.525, 6.034], [4.21, 5.62, 13.709], [5.278, 5.024, 9.93], [1.349, 5.682, 11.625], [9.56, 9.828, 8.448], [6.802, 10.373, 10.363], [1.297, 8.131, 5.537], [8.55, 6.068, 10.362], [4.158, 0.673, 9.834], [8.597, 4.931, 5.837], [8.085, 6.644, 12.866], [7.66, 2.203, 9.81], [3.288, 3.312, 11.525], [0.085, 3.268, 6.449], [7.88, 4.201, 12.16], [5.642, 6.063, 11.128], [8.351, 9.051, 7.693], [9.152, 0.88, 8.278], [5.559, 10.349, 7.07], [5.381, 10.212, 17.382], [10.34, 5.286, 12.088], [2.138, 6.81, 7.712], [1.495, 0.118, 10.376], [9.822, 9.168, 9.898], [7.496, 1.526, 12.404], [2.326, 4.489, 12.094], [9.245, 4.48, 8.421], [2.243, 1.184, 8.103], [7.773, 6.522, 7.788], [8.757, 5.559, 11.88], [4.575, 9.332, 12.607], [9.147, 3.828, 6.912], [1.614, 5.299, 5.654], [4.873, 1.815, 13.606], [8.038, 7.598, 5.451], [1.598, 0.23, 5.701], [6.657, 4.666, 9.048], [1.607, 3.85, 6.459], [4.051, 5.562, 8.97], [10.165, 6.702, 6.817], [6.602, 9.758, 5.93], [7.83, 1.037, 10.931], [1.216, 6.734, 6.377], [3.547, 2.411, 12.85], [6.562, 6.149, 15.025], [5.259, 9.952, 9.847], [2.69, 1.112, 6.534], [7.565, 2.954, 13.212], [5.489, 8.256, 13.37], [0.088, 10.102, 10.976], [4.705, 8.979, 11.004], [1.572, 8.479, 13.118], [8.066, 5.465, 8.968], [4.651, 3.744, 10.76], [9.435, 0.728, 11.18], [8.619, 6.443, 6.415], [5.19, 9.317, 8.302], [2.451, 5.576, 8.725], [8.099, 9.102, 6.081], [5.88, 4.8, 22.878], [4.411, 8.301, 24.265], [3.115, 3.054, 24.64], [4.374, 10.407, 20.214], [5.557, 10.05, 24.691], [7.674, 6.537, 20.964], [2.216, 8.52, 18.758], [8.41, 4.802, 22.688], [7.477, 4.276, 18.75], [6.997, 6.55, 23.168], [1.746, 3.054, 23.165], [1.905, 3.062, 21.029], [9.907, 1.232, 19.008], [4.803, 1.562, 15.16], [1.748, 10.052, 23.163], [1.08, 6.477, 19.081], [0.308, 3.05, 24.692], [3.097, 1.374, 20.601], [10.125, 5.169, 19.45], [3.116, 10.055, 24.638], [3.114, 6.556, 24.639], [4.41, 1.3, 24.268], [8.437, 4.688, 20.46], [4.458, 2.838, 20.772], [3.335, 4.618, 20.547], [1.146, 6.625, 17.107], [10.607, 3.292, 17.246], [4.895, 4.938, 19.451], [6.121, 9.841, 19.252], [3.16, 8.302, 22.68], [1.93, 10.057, 21.017], [5.555, 6.55, 24.69], [8.539, 2.928, 14.437], [8.365, 6.553, 24.644], [7.134, 3.095, 21.066], [5.908, 3.149, 19.343], [0.63, 4.803, 22.878], [7.166, 9.977, 21.064], [0.631, 8.303, 22.878], [0.309, 10.052, 24.691], [9.661, 8.302, 24.27], [10.698, 9.679, 17.301], [9.633, 3.03, 20.65], [1.515, 8.508, 16.567], [10.329, 7.943, 19.7], [0.554, 10.079, 19.307], [4.409, 4.8, 24.268], [8.411, 1.302, 22.686], [7.684, 8.694, 18.798], [8.367, 3.054, 24.645], [8.412, 8.301, 22.686], [0.533, 3.093, 19.052], [2.385, 6.597, 20.797], [6.998, 3.052, 23.17], [6.991, 1.284, 19.159], [1.024, 8.287, 14.608], [4.519, 2.333, 18.034], [3.16, 1.302, 22.682], [5.882, 1.302, 22.878], [9.663, 1.301, 24.269], [0.632, 1.302, 22.874], [1.746, 6.554, 23.164], [3.369, 8.513, 20.468], [5.557, 3.051, 24.695], [6.998, 10.052, 23.168], [8.537, 1.308, 20.541], [5.884, 8.301, 22.877], [9.66, 4.801, 24.272], [8.366, 10.054, 24.643], [8.548, 8.351, 20.545], [3.158, 4.802, 22.684], [0.308, 6.552, 24.693], [2.863, 4.432, 16.27], [9.677, 10.096, 20.811], [0.684, 2.037, 14.047], [9.08, 5.148, 16.278], [1.973, 1.2, 18.927], [8.173, 8.882, 14.283], [5.1, 0.362, 12.863], [2.102, 4.633, 18.97], [3.112, 9.517, 16.082], [5.065, 8.082, 19.714], [5.937, 3.097, 13.45], [0.39, 9.383, 12.386], [2.344, 1.685, 16.149], [6.102, 6.603, 17.753], [3.764, 0.785, 16.915], [8.598, 1.419, 16.745], [5.933, 6.073, 13.252]]}, "run_times": ["melt and quench of 2 cells with the learned potential PET-MAD, 64 runs (161 atoms): 2,244 to 7,553 s each on 4 vCPUs (AMD EPYC, Intel Xeon).", "r²SCAN relaxation, 122 runs (161 atoms): 326 to 2,683 s each on 16 vCPUs (AMD EPYC, Intel Xeon).", "HSE06 single point, 2 runs (161 atoms): 611 to 837 s each on 16 vCPUs (AMD EPYC)."]}